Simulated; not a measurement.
{"formula": "RbPaSe2S", "space_group": "P4/mmm", "property": "relaxed structure and formation energy", "method": {"name": "r²SCAN+rVV10", "program": "dft", "known_error": "On compounds of Pa to Cm in our tests, with or without rVV10, it missed over 50 measured formation enthalpies by 0.07 to 0.08 eV per atom and 147 volumes by 2.2% on average. Its competing phases and elements may have used any of our builds. Put on one zero, their energies agreed within 0.13 meV per atom in nine of ten, but about one magnetic run in fifty ended in another state."}, "notes": ["A learned potential took the relaxation's first steps, and DFT finished it. No distortion of lower symmetry was looked for, except any that an order of spins or orbitals brings, so the crystal may be unstable against one.", "The values with spin–orbit coupling rest on a further run, with no atom moved. All the others leave it out. With Pa to Cm we haven't tested the coupling's effect on the formation energy against measurement, and it can differ much between functionals and between programs.", "The hull is built from a list of measured and predicted phases of these elements, in the same method. Most of those were relaxed by a learned potential and then loosely by DFT, which in a few left the potential's cell as it was.", "In our tests the cohesive energies of Th to Cm missed by up to 1 eV per atom.", "Our list of phases has no other structure of this formula, so none was compared.", "Few compounds of Pa have been made, so a missing competing phase is likelier than usual.", "Protactinium has no stable isotope, so this crystal is radioactive.", "With spin–orbit coupling a gap in r²SCAN+rVV10 is usually too narrow, so it needn't be nearer the real one than the gap without."], "caution": "Some of these results are doubtful; see the notes after them.", "values": {"formation_energy_eV_per_atom": -1.658, "energy_above_hull_meV_per_atom": 8, "cohesive_energy_eV_per_atom": 4.89, "band_gap_eV": 1.09, "gap_is_direct": true, "least_direct_gap_eV": 1.09, "density_g_per_cm3": 5.36, "volume_Å3_per_atom": 31.36, "magnetic_order": "none", "formation_energy_with_spin_orbit_eV_per_atom": -1.668, "band_gap_with_spin_orbit_eV": 0.8, "least_direct_gap_with_spin_orbit_eV": 0.8, "dimensions_of_bonding": 3, "is_polar": false, "nearest_neighbours_Å": {"Pa–S": 2.6, "Pa–Se": 2.74, "Rb–Se": 3.78}, "neighbours": {"Rb": "8 Se at 3.78 Å and 4 S at 3.88 Å [RbSe₈S₄ cuboctahedron]", "Pa": "2 S at 2.60 Å and 4 Se at 2.74 Å [PaS₂Se₄ octahedron]", "Se": "2 Pa at 2.74 Å (180° apart) and 4 Rb at 3.78 Å", "S": "2 Pa at 2.60 Å (180° apart) and 4 Rb at 3.88 Å"}, "lowest_mixture_of_other_formulas": [{"formula": "RbPaSe3", "space_group": "Cmcm", "share_of_atoms": 0.667, "formation_energy_eV_per_atom": -1.597, "structure_is_from": "our own calculations"}, {"formula": "RbPaS3", "space_group": "Pm-3m", "share_of_atoms": 0.333, "formation_energy_eV_per_atom": -1.804, "structure_is_from": "OQMD"}], "energy_above_that_mixture_meV_per_atom": 8}, "structure": {"cell": {"a": 5.486, "c": 5.21}, "sites": [["Rb", "1a", 0, 0, 0], ["Pa", "1d", 0.5, 0.5, 0.5], ["Se", "2e", 0, 0.5, 0.5], ["S", "1c", 0.5, 0.5, 0]], "relaxed_in": "r²SCAN+rVV10", "before_relaxation": {"source": "a calculated one from the Alexandria database", "space_group": "P4/mmm", "cell": {"a": 5.542, "c": 5.247}, "sites": [["Rb", "1a", 0, 0, 0], ["Pa", "1d", 0.5, 0.5, 0.5], ["Se", "2e", 0, 0.5, 0.5], ["S", "1c", 0.5, 0.5, 0]]}}, "notes_on_the_results": {"notes": ["Through its 4 Se and 2 S, Pa shares corners with 6 Pa (Pa–S/Se–Pa 180°). That count leaves out Rb.", "The formation energy is relative to bcc Rb, tetragonal Pa, trigonal Se and orthorhombic S₈.", "No moments survive from a start with parallel spins.", "The band gap is direct, at A.", "At its size, the gap in r²SCAN+rVV10 is typically 20 to 40% too narrow, by our tests, and can be under half the real one."]}, "run_times": {"relaxation_and_ground_state": ["The learned potential PET-MAD, first guess at the structure, which DFT may not use (5 atoms): 10 s on 4 vCPUs (Intel Xeon).", "r²SCAN+rVV10 single point, 3 runs (5 atoms): from 6 s (36 k-points) to 10 s (250 k-points) on 4 vCPUs (AMD EPYC), summing to 26 s.", "r²SCAN+rVV10 relaxation (5 atoms, 48 k-points, 4 steps): 11 s on 4 vCPUs (AMD EPYC).", "r²SCAN+rVV10 single point with band energies, 2 runs (5 atoms, 54 k-points): 9 s (bands at 15 k-points) and 11 s (bands at 58 k-points) on 4 vCPUs (AMD EPYC).", "r²SCAN+rVV10+SOC single point with band energies (5 atoms, 36 k-points, bands at 9 k-points): 11 s on 4 vCPUs (AMD EPYC).", "r²SCAN+rVV10+SOC single point with band energies (5 atoms, 36 k-points, with a search for the band edges over many further k-points): 7 s on 16 vCPUs (AMD EPYC).", "Together these used 7.1 vCPU-minutes."]}}